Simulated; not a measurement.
{"formula": "Ba2MgAsP", "space_group": "Cmc2_1", "property": "large polarons", "method": {"name": "r²SCAN+rVV10, by Fröhlich's model and Feynman's solution of it, from the band masses, the Born charges and the vibrations at Γ, with the response to a field in r²SCAN", "program": "dft", "known_error": "In our tests on six simple semiconductors and halides, the electrons' coupling lay within 20% of the value that follows from measurements in five (listed by Devreese, arXiv:cond-mat/0004497) and was half of it in CuCl (whose measured phonon we took from memory), and holes, edges of d or f bands and compounds of Pb, Bi or Po weren't tested."}, "notes": ["Spin–orbit coupling is left out. Where an edge is made of the levels of As, other than s levels, it can change that carrier's mass severalfold, and the other values change with the mass.", "Masses are in electron masses, at the polar phonons' energy from each band edge, and α is the Fröhlich coupling. The model leaves out short-range forces, which can trap a carrier whatever its α.", "Here k is in the reciprocal vectors of the cell that is given.", "The remaining notes are on the crystal's structure and ground state.", "The gap in r²SCAN+rVV10 is typically 20 to 30% too narrow, by our tests."], "caution": "Some of these results are doubtful; see the notes after them.", "values": {"electron_frohlich_coupling": 1.03, "electron_polaron_binding_meV": 29, "electron_polaron_mass_m_e": 0.55, "hole_frohlich_coupling": 1.18, "hole_polaron_binding_meV": 33, "hole_polaron_mass_m_e": 0.75, "mean_longitudinal_polar_phonon_meV": 28}, "structure": {"cell": {"a": 4.539, "b": 17.186, "c": 7.99}, "sites": [["Ba", "4a", 0, 0.0417, 0], ["Ba", "4a", 0, 0.2008, 0.3191], ["Mg", "4a", 0, 0.4087, 0.1383], ["As", "4a", 0, 0.1686, 0.7116], ["P", "4a", 0, 0.4466, 0.8044]], "relaxed_in": "r²SCAN+rVV10", "starting_structure": "a calculated one, made by putting other elements into a structure from the Materials Project or the Crystallography Open Database and relaxing it with the learned potential PET-OMat"}, "ground_state": {"method": "r²SCAN+rVV10", "program": "dft", "energy_above_hull_meV_per_atom": 9, "magnetic_order": "none"}, "notes_on_the_results": {"notes": ["ε∞ is 7.78 and ε₀ is 15.6, and 1/ε∞ − 1/ε₀, as a mean over directions, is 0.0647. The longitudinal polar modes that screen most lie between 16 and 36 meV.", "Electrons, at the zone-boundary point k = (0, 1, 0): the conductivity mass is 0.45, and α uses ⟨√m⟩² = 0.50. Summed over the polar modes, α is 1.03, and with a mean phonon of 27 meV the length √(ħ/2mω) is 16.7 Å. The polaron is bound by 28.7 meV, and its mass is 0.55. With the band's anisotropy, the coupling is taken to add to the polaron's mass as α = 1.16 would in a round band. By direction and band, the masses run from about 0.25 to 0.88 or more, so one mass stands for them only roughly.", "Holes, at Γ: the conductivity mass is 0.58, and α uses ⟨√m⟩² = 0.66. Summed over the polar modes, α is 1.18, and with a mean phonon of 28 meV the length √(ħ/2mω) is 14.5 Å. The polaron is bound by 33.0 meV, and its mass is 0.75. With the band's anisotropy, the coupling is taken to add to the polaron's mass as α = 1.42 would in a round band. By direction and band, the masses run from about 0.27 to 1.3 or more, so one mass stands for them only roughly.", "With so narrow a calculated gap, ε∞ and a light band's mass can be far off, and the polarons' values with them."]}, "run_times": {"this_property": ["r²SCAN+rVV10 finite-difference Γ-point phonons with their ground state (10 atoms, 48 k-points): 72 s on 16 vCPUs (Intel Xeon).", "r²SCAN DFPT permittivity and Born charges with their ground state (10 atoms, 48 k-points, 384-point k-mesh for the density and further k-points of its own for the field's response): 4.9 min on 4 vCPUs (Intel Xeon 6975P-C).", "r²SCAN+rVV10 single point with band energies, 2 runs (10 atoms, 45 k-points, bands at 56 k-points): 20 to 25 s each on 16 vCPUs (Intel Xeon).", "Together these used 51 vCPU-minutes."]}}